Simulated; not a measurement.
{"material": "amorphous Al₀.₈Ta₀.₂O₁.₇ on Ga₂AsP", "family": "amorphous insulators on silicon, germanium and other cubic channels", "design": {"channel": "Ga2AsP", "host": "Al", "guest": "Ta", "share": 0.2, "nitrogen": 0}, "what": "one periodic stack of amorphous Al₀.₈Ta₀.₂O₁.₇ and Ga₂AsP(001), with two interfaces", "formula": "Al40Ga48Ta10As20O97P20", "method": "A stack is periodic, with two abrupt interfaces on Ga₂AsP(001), and has no native oxide, interlayer, hydrogen or fixed charge. Both of the channel's faces end in Ga. The insulator has just enough extra anions to take the electrons of the faces' cut bonds. The channel is an unstrained, ordered cell of eight atoms, and not a random alloy. The insulator was melted and quenched between the faces by the learned potential PET-MAD, with every mass set to 25 u, under restraints that keep the channel whole, its back bonds free of anions, the anions apart and the film unpolarised. Then r²SCAN relaxed it for up to about eight steps at one k-point, with the channel's inner planes held, and lined up the two sides by the potentials at their atoms. The insulator's edges are medians over 6 cells of the glass alone, which PET-MAD quenched and r²SCAN relaxed. They are from PBE0 with 1/ε∞ of exact exchange, in one snapshot of PET-MAD's zero-point and 300 K vibrations. The channel's edges are HSE06's at r²SCAN's lattice, with the valence edge raised as spin–orbit coupling raises r²SCAN's. The code is our DFT code, but for the channel's lattice and spin–orbit shift and the glass's ε∞, which are VASP's.", "check_against_measurements": {"summary": "This method failed its check, against internal photoemission from one group on 12 channels and photoemission from seven groups on silicon. Between channels, a change in the insulator's conduction edge over the channel's valence edge was 0.68 eV off (root mean square), where 0.5 was allowed and predicting no change gives 0.70. A change of insulator was 0.69 eV off for electrons, against 0.64, and 0.87 for holes, against 0.92. Without silica, both were about twice as far off as predicting no change. Against internal photoemission, the conduction edges of insulators other than silica lay 0.5 eV too low on silicon, on average, and 0.5 eV too high on germanium. Barriers for holes were 0.7 eV too high on average, and Al₂O₃'s and HfO₂'s on silicon 0.9 to 2.3 eV too high. Nine of the alloy channels weren't compared, SiGe among them. The channel's gap, which the barrier for electrons subtracts, is unchecked, as are the density, the permittivity and the bonds.", "properties": {}}, "caveats": ["The potential feels no long-range field, and it sets where the ions near the interface end up, and so the interface's dipole. Melting eight pairs again in r²SCAN moved their mean barriers by up to 0.7 eV, and the standard errors leave that out.", "A stack has a gap if r²SCAN gives it over 0.3 eV at its one k-point. The others are averaged in, and the mean is unsound if they are the majority.", "By our own rule, a cell is partly crystallised if its cations' strongest Bragg peak is over half a perfect crystal's. Glassy ones have 0.15 to 0.4 of it, and some lie between.", "The hybrid's gaps of these glasses can miss those of real films by about 2 eV either way. Silica's is 9.9 eV against a measured 8.9 (Afanas'ev and Stesmans, 2000)."], "this_stack": {"electron_barrier_ev": 1.798, "hole_barrier_ev": 3.484, "r2scan_gap_at_one_k_point_ev": 1.86}, "mean_of_all_stacks": {"electron_barrier_ev": 1.848, "hole_barrier_ev": 3.433, "percent_with_a_gap": 100.0}, "partly_crystallised": false, "strongest_bragg_peak_of_the_cations": 0.184, "mean_atom_of_the_channel_faces": {"bonds_to_insulator_anions": 2.062, "bonds_to_insulator_cations": 0.375, "bonds_along_the_face": 0.0, "share_with_under_four_bonds": 0.0}, "largest_force_left_ev_angstrom": 0.095, "quench_ps": 13.8, "structure_from_learned_potential": {"lattice_angstrom": [[11.115, 0.0, 0.0], [0.0, 11.115, 0.0], [0.0, 0.0, 31.658]], "sites_fractional": [["Ga", 0.021, 0.0097, 0.4322], ["Ga", 0.2078, 0.2235, 0.4497], ["Ga", 0.0059, 0.4921, 0.4394], ["Ga", 0.2722, 0.7506, 0.4361], ["Ga", 0.4715, 0.9762, 0.4372], ["Ga", 0.7833, 0.2824, 0.4329], ["Ga", 0.5254, 0.4726, 0.4425], ["Ga", 0.7041, 0.7084, 0.4399], ["P", 0.1298, 0.3682, 0.3988], ["As", 0.3611, 0.1277, 0.3983], ["P", 0.1386, 0.8757, 0.3945], ["As", 0.3903, 0.6084, 0.3972], ["P", 0.6367, 0.3709, 0.391], ["As", 0.8804, 0.1255, 0.3904], ["P", 0.6202, 0.8702, 0.3975], ["As", 0.8752, 0.6263, 0.3983], ["Ga", 0.0098, 0.2526, 0.3499], ["Ga", 0.2478, 0.004, 0.3499], ["Ga", 0.0047, 0.7509, 0.3531], ["Ga", 0.2498, 0.501, 0.3534], ["Ga", 0.5022, 0.2466, 0.3524], ["Ga", 0.7416, 0.9964, 0.3517], ["Ga", 0.5025, 0.7452, 0.352], ["Ga", 0.7521, 0.5049, 0.3504], ["P", 0.125, 0.125, 0.3072], ["As", 0.375, 0.375, 0.3072], ["P", 0.125, 0.625, 0.3072], ["As", 0.375, 0.875, 0.3072], ["P", 0.625, 0.125, 0.3072], ["As", 0.875, 0.375, 0.3072], ["P", 0.625, 0.625, 0.3072], ["As", 0.875, 0.875, 0.3072], ["Ga", 0.0044, 0.0, 0.2633], ["Ga", 0.2456, 0.25, 0.2633], ["Ga", 0.0044, 0.5, 0.2633], ["Ga", 0.2456, 0.75, 0.2633], ["Ga", 0.5044, 0.0, 0.2633], ["Ga", 0.7456, 0.25, 0.2633], ["Ga", 0.5044, 0.5, 0.2633], ["Ga", 0.7456, 0.75, 0.2633], ["P", 0.125, 0.375, 0.2194], ["As", 0.375, 0.125, 0.2194], ["P", 0.125, 0.875, 0.2194], ["As", 0.375, 0.625, 0.2194], ["P", 0.625, 0.375, 0.2194], ["As", 0.875, 0.125, 0.2194], ["P", 0.625, 0.875, 0.2194], ["As", 0.875, 0.625, 0.2194], ["Ga", 0.0044, 0.25, 0.1756], ["Ga", 0.2456, 0.0, 0.1756], ["Ga", 0.0044, 0.75, 0.1756], ["Ga", 0.2456, 0.5, 0.1756], ["Ga", 0.5044, 0.25, 0.1756], ["Ga", 0.7456, 0.0, 0.1756], ["Ga", 0.5044, 0.75, 0.1756], ["Ga", 0.7456, 0.5, 0.1756], ["P", 0.125, 0.125, 0.1317], ["As", 0.375, 0.375, 0.1317], ["P", 0.125, 0.625, 0.1317], ["As", 0.375, 0.875, 0.1317], ["P", 0.625, 0.125, 0.1317], ["As", 0.875, 0.375, 0.1317], ["P", 0.625, 0.625, 0.1317], ["As", 0.875, 0.875, 0.1317], ["Ga", 0.0096, 0.0, 0.0871], ["Ga", 0.2404, 0.2526, 0.086], ["Ga", 0.0057, 0.502, 0.0841], ["Ga", 0.2387, 0.7546, 0.0864], ["Ga", 0.5082, 0.9961, 0.0889], ["Ga", 0.7467, 0.2503, 0.0904], ["Ga", 0.5006, 0.5063, 0.0876], ["Ga", 0.7499, 0.7445, 0.0872], ["P", 0.1156, 0.3695, 0.0361], ["As", 0.3818, 0.1269, 0.0483], ["P", 0.1357, 0.8885, 0.04], ["As", 0.3536, 0.6178, 0.0412], ["P", 0.6405, 0.3884, 0.0495], ["As", 0.8768, 0.1305, 0.047], ["P", 0.6222, 0.8651, 0.0441], ["As", 0.8809, 0.6321, 0.0388], ["Ga", 0.97, 0.2601, 0.992], ["Ga", 0.2838, 0.0132, 0.993], ["Ga", 0.9864, 0.7904, 0.9978], ["Ga", 0.2533, 0.472, 0.9897], ["Ga", 0.5013, 0.2786, 0.0147], ["Ga", 0.7582, 0.9889, 0.0078], ["Ga", 0.4659, 0.7618, 0.004], ["Ga", 0.77, 0.4779, 0.9979], ["O", 0.1571, 0.1864, 0.8009], ["Al", 0.1677, 0.0299, 0.6824], ["Al", 0.5057, 0.8972, 0.9346], ["O", 0.824, 0.6568, 0.9064], ["Al", 0.3512, 0.4555, 0.631], ["Al", 0.5789, 0.1785, 0.7021], ["Al", 0.3801, 0.1438, 0.6141], ["O", 0.258, 0.1209, 0.6489], ["O", 0.8382, 0.8742, 0.6722], ["O", 0.2406, 0.7022, 0.5272], ["O", 0.263, 0.4378, 0.9296], ["O", 0.5159, 0.0485, 0.9189], ["Ta", 0.7672, 0.9935, 0.6417], ["O", 0.5448, 0.2602, 0.5485], ["O", 0.7762, 0.7836, 0.4852], ["O", 0.7649, 0.7587, 0.5692], ["Al", 0.4556, 0.218, 0.5028], ["Al", 0.1451, 0.8338, 0.5448], ["Al", 0.1674, 0.811, 0.9218], ["O", 0.5612, 0.0977, 0.7525], ["O", 0.6628, 0.8494, 0.9371], ["Al", 0.2737, 0.4821, 0.7896], ["Al", 0.6269, 0.1564, 0.931], ["Al", 0.5892, 0.0005, 0.7972], ["O", 0.6872, 0.295, 0.7088], ["O", 0.0752, 0.5744, 0.8736], ["Al", 0.3384, 0.7074, 0.5749], ["Al", 0.8972, 0.8443, 0.7236], ["Al", 0.5118, 0.5839, 0.8259], ["Ta", 0.1701, 0.7333, 0.7324], ["O", 0.426, 0.2423, 0.7148], ["O", 0.7486, 0.2878, 0.6077], ["O", 0.7721, 0.7727, 0.7489], ["O", 0.0168, 0.9292, 0.5596], ["O", 0.3664, 0.7477, 0.7344], ["O", 0.9189, 0.2593, 0.5421], ["Al", 0.4373, 0.6084, 0.7268], ["O", 0.1349, 0.1389, 0.5793], ["O", 0.5382, 0.6982, 0.619], ["O", 0.0039, 0.734, 0.7303], ["O", 0.2882, 0.2076, 0.5023], ["O", 0.0891, 0.8258, 0.8737], ["Al", 0.7332, 0.7829, 0.8037], ["Ta", 0.9775, 0.7045, 0.8817], ["O", 0.8917, 0.92, 0.9796], ["O", 0.2328, 0.9514, 0.5206], ["O", 0.7618, 0.171, 0.4778], ["O", 0.4138, 0.9104, 0.9812], ["O", 0.0182, 0.0009, 0.8197], ["Al", 0.3745, 0.2984, 0.9395], ["O", 0.7482, 0.0908, 0.9583], ["O", 0.3225, 0.034, 0.7699], ["O", 0.8689, 0.5043, 0.5615], ["Ta", 0.8694, 0.8384, 0.5277], ["Al", 0.6094, 0.5886, 0.6482], ["Al", 0.1682, 0.1027, 0.9221], ["O", 0.6645, 0.2335, 0.8852], ["O", 0.8745, 0.3885, 0.4659], ["O", 0.3253, 0.5668, 0.5958], ["O", 0.4063, 0.878, 0.8879], ["O", 0.806, 0.0062, 0.5408], ["O", 0.8637, 0.368, 0.9715], ["O", 0.0506, 0.4875, 0.4997], ["O", 0.8727, 0.7743, 0.8346], ["Al", 0.0379, 0.0277, 0.601], ["Al", 0.3985, 0.9309, 0.5196], ["Al", 0.9179, 0.4181, 0.5206], ["O", 0.2606, 0.6863, 0.9165], ["Al", 0.4144, 0.1584, 0.7635], ["O", 0.2049, 0.8492, 0.788], ["O", 0.6894, 0.2812, 0.7991], ["O", 0.4609, 0.8143, 0.5534], ["O", 0.5662, 0.4467, 0.8454], ["Al", 0.8918, 0.0346, 0.9386], ["O", 0.2358, 0.369, 0.6605], ["O", 0.1822, 0.6996, 0.6748], ["O", 0.985, 0.7057, 0.6109], ["O", 0.147, 0.644, 0.4496], ["O", 0.2246, 0.3684, 0.7506], ["O", 0.1911, 0.5985, 0.7672], ["O", 0.6376, 0.6547, 0.7963], ["Ta", 0.5562, 0.2833, 0.8447], ["O", 0.0168, 0.1421, 0.9442], ["O", 0.4846, 0.7229, 0.9451], ["O", 0.6642, 0.5683, 0.9651], ["O", 0.2584, 0.1083, 0.8729], ["O", 0.2751, 0.172, 0.9548], ["O", 0.5144, 0.0872, 0.836], ["O", 0.4818, 0.0541, 0.4916], ["Al", 0.6016, 0.7977, 0.5846], ["O", 0.3866, 0.5, 0.6901], ["Al", 0.2346, 0.532, 0.8829], ["O", 0.6457, 0.9368, 0.6075], ["O", 0.5885, 0.6147, 0.7055], ["O", 0.0815, 0.944, 0.6449], ["Al", 0.2712, 0.2491, 0.8382], ["O", 0.4722, 0.3388, 0.4693], ["O", 0.5669, 0.6788, 0.8736], ["O", 0.382, 0.3727, 0.9914], ["O", 0.0627, 0.1419, 0.4703], ["O", 0.5309, 0.4477, 0.627], ["O", 0.1981, 0.9146, 0.717], ["O", 0.8948, 0.0943, 0.6152], ["Al", 0.9034, 0.2585, 0.6], ["Ta", 0.5864, 0.3026, 0.6023], ["Al", 0.2395, 0.1005, 0.5404], ["Al", 0.1031, 0.2627, 0.7555], ["O", 0.2354, 0.4114, 0.8394], ["Al", 0.3619, 0.8753, 0.769], ["O", 0.403, 0.2647, 0.804], ["O", 0.6893, 0.0756, 0.682], ["O", 0.3646, 0.6047, 0.854], ["O", 0.0343, 0.7395, 0.9436], ["O", 0.7347, 0.9436, 0.8122], ["Al", 0.1202, 0.6285, 0.5028], ["O", 0.7853, 0.5013, 0.7514], ["O", 0.1274, 0.1366, 0.7223], ["O", 0.9757, 0.9673, 0.7435], ["Al", 0.1082, 0.774, 0.6338], ["O", 0.6142, 0.5938, 0.4647], ["O", 0.5229, 0.181, 0.6392], ["O", 0.2201, 0.807, 0.5948], ["O", 0.5324, 0.2527, 0.9583], ["O", 0.875, 0.9768, 0.8904], ["Ta", 0.6651, 0.6855, 0.9231], ["O", 0.7595, 0.5797, 0.6388], ["O", 0.3378, 0.2947, 0.5993], ["Al", 0.4036, 0.7155, 0.893], ["Al", 0.8569, 0.6218, 0.599], ["Ta", 0.8897, 0.1126, 0.5062], ["O", 0.3781, 0.0626, 0.5669], ["O", 0.947, 0.297, 0.7549], ["Ta", 0.7828, 0.3375, 0.7544], ["O", 0.3823, 0.8555, 0.4658], ["O", 0.0161, 0.7435, 0.5196], ["O", 0.1908, 0.9553, 0.943], ["Ta", 0.1233, 0.0055, 0.7739], ["O", 0.0299, 0.3004, 0.6253], ["O", 0.933, 0.9588, 0.4792], ["O", 0.4274, 0.5326, 0.7773], ["Al", 0.8846, 0.9432, 0.8387], ["Al", 0.7001, 0.6303, 0.7441], ["Al", 0.3201, 0.3625, 0.7065], ["O", 0.4114, 0.2753, 0.8837], ["Al", 0.1811, 0.2621, 0.6232], ["Al", 0.4113, 0.0389, 0.8756], ["O", 0.505, 0.8713, 0.7916]]}, "structure_after_r2scan": {"lattice_angstrom": [[11.115, 0.0, 0.0], [0.0, 11.115, 0.0], [0.0, 0.0, 31.658]], "sites_fractional": [["Ga", 0.0176, 0.0099, 0.4327], ["Ga", 0.2038, 0.2246, 0.4501], ["Ga", 0.0044, 0.4936, 0.44], ["Ga", 0.2679, 0.7514, 0.4361], ["Ga", 0.4688, 0.9769, 0.4373], ["Ga", 0.782, 0.2839, 0.4328], ["Ga", 0.5232, 0.4739, 0.4425], ["Ga", 0.7033, 0.7093, 0.4399], ["P", 0.1276, 0.3693, 0.3992], ["As", 0.3589, 0.129, 0.3988], ["P", 0.136, 0.8767, 0.3946], ["As", 0.3882, 0.6095, 0.3977], ["P", 0.6347, 0.3716, 0.3912], ["As", 0.8788, 0.1263, 0.3904], ["P", 0.6185, 0.871, 0.3979], ["As", 0.8737, 0.6266, 0.3985], ["Ga", 0.0097, 0.2524, 0.3501], ["Ga", 0.2471, 0.0038, 0.35], ["Ga", 0.0038, 0.7502, 0.353], ["Ga", 0.2487, 0.5009, 0.3534], ["Ga", 0.5018, 0.2465, 0.3524], ["Ga", 0.7405, 0.996, 0.3518], ["Ga", 0.5021, 0.7451, 0.3521], ["Ga", 0.7513, 0.5047, 0.3505], ["P", 0.125, 0.125, 0.3072], ["As", 0.375, 0.375, 0.3072], ["P", 0.125, 0.625, 0.3072], ["As", 0.375, 0.875, 0.3072], ["P", 0.625, 0.125, 0.3072], ["As", 0.875, 0.375, 0.3072], ["P", 0.625, 0.625, 0.3072], ["As", 0.875, 0.875, 0.3072], ["Ga", 0.0044, 0.0, 0.2633], ["Ga", 0.2456, 0.25, 0.2633], ["Ga", 0.0044, 0.5, 0.2633], ["Ga", 0.2456, 0.75, 0.2633], ["Ga", 0.5044, 0.0, 0.2633], ["Ga", 0.7456, 0.25, 0.2633], ["Ga", 0.5044, 0.5, 0.2633], ["Ga", 0.7456, 0.75, 0.2633], ["P", 0.125, 0.375, 0.2194], ["As", 0.375, 0.125, 0.2194], ["P", 0.125, 0.875, 0.2194], ["As", 0.375, 0.625, 0.2194], ["P", 0.625, 0.375, 0.2194], ["As", 0.875, 0.125, 0.2194], ["P", 0.625, 0.875, 0.2194], ["As", 0.875, 0.625, 0.2194], ["Ga", 0.0044, 0.25, 0.1756], ["Ga", 0.2456, 0.0, 0.1756], ["Ga", 0.0044, 0.75, 0.1756], ["Ga", 0.2456, 0.5, 0.1756], ["Ga", 0.5044, 0.25, 0.1756], ["Ga", 0.7456, 0.0, 0.1756], ["Ga", 0.5044, 0.75, 0.1756], ["Ga", 0.7456, 0.5, 0.1756], ["P", 0.125, 0.125, 0.1317], ["As", 0.375, 0.375, 0.1317], ["P", 0.125, 0.625, 0.1317], ["As", 0.375, 0.875, 0.1317], ["P", 0.625, 0.125, 0.1317], ["As", 0.875, 0.375, 0.1317], ["P", 0.625, 0.625, 0.1317], ["As", 0.875, 0.875, 0.1317], ["Ga", 0.0053, 0.0033, 0.0876], ["Ga", 0.239, 0.2531, 0.0855], ["Ga", 0.005, 0.5025, 0.084], ["Ga", 0.2401, 0.7517, 0.0877], ["Ga", 0.5035, 0.0007, 0.0881], ["Ga", 0.7454, 0.2509, 0.09], ["Ga", 0.4999, 0.5061, 0.0877], ["Ga", 0.7486, 0.7454, 0.0872], ["P", 0.112, 0.3684, 0.0361], ["As", 0.3755, 0.1285, 0.0447], ["P", 0.1258, 0.8795, 0.0423], ["As", 0.3498, 0.6145, 0.042], ["P", 0.6367, 0.3867, 0.0487], ["As", 0.8727, 0.1296, 0.0459], ["P", 0.6182, 0.8645, 0.0447], ["As", 0.8779, 0.6317, 0.0385], ["Ga", 0.9672, 0.2584, 0.9912], ["Ga", 0.2699, 0.9862, 0.0001], ["Ga", 0.9776, 0.7904, 0.9966], ["Ga", 0.2451, 0.4736, 0.9894], ["Ga", 0.4937, 0.285, 0.0118], ["Ga", 0.7497, 0.9886, 0.0072], ["Ga", 0.4675, 0.7534, 0.005], ["Ga", 0.7674, 0.4768, 0.9979], ["O", 0.1445, 0.1941, 0.8041], ["Al", 0.1665, 0.0287, 0.6844], ["Al", 0.4943, 0.8977, 0.9366], ["O", 0.82, 0.6766, 0.9068], ["Al", 0.3409, 0.4567, 0.6312], ["Al", 0.5651, 0.1792, 0.7018], ["Al", 0.3695, 0.1472, 0.6155], ["O", 0.2462, 0.1272, 0.6503], ["O", 0.8301, 0.875, 0.6713], ["O", 0.2379, 0.7046, 0.5273], ["O", 0.2543, 0.4516, 0.9291], ["O", 0.5026, 0.049, 0.9204], ["Ta", 0.757, 0.9953, 0.6422], ["O", 0.5347, 0.2607, 0.5493], ["O", 0.774, 0.7853, 0.4854], ["O", 0.7588, 0.7636, 0.5695], ["Al", 0.4495, 0.2189, 0.5027], ["Al", 0.141, 0.8353, 0.5451], ["Al", 0.165, 0.8211, 0.9214], ["O", 0.5426, 0.1, 0.7517], ["O", 0.6509, 0.8525, 0.9403], ["Al", 0.2651, 0.4808, 0.7898], ["Al", 0.6158, 0.1566, 0.9304], ["Al", 0.5698, 0.0002, 0.7956], ["O", 0.6734, 0.2956, 0.7082], ["O", 0.0672, 0.5894, 0.8714], ["Al", 0.3345, 0.7089, 0.5755], ["Al", 0.8932, 0.8382, 0.7213], ["Al", 0.5048, 0.5857, 0.8254], ["Ta", 0.1631, 0.7279, 0.7316], ["O", 0.4095, 0.2422, 0.7142], ["O", 0.7388, 0.2881, 0.6083], ["O", 0.7681, 0.7709, 0.7477], ["O", 0.0132, 0.9275, 0.5619], ["O", 0.3538, 0.738, 0.7348], ["O", 0.9121, 0.2625, 0.5428], ["Al", 0.4293, 0.6039, 0.7268], ["O", 0.1263, 0.1404, 0.5801], ["O", 0.5288, 0.7003, 0.6179], ["O", 0.9966, 0.7252, 0.7261], ["O", 0.2824, 0.2092, 0.503], ["O", 0.0843, 0.8433, 0.8741], ["Al", 0.7271, 0.7845, 0.802], ["Ta", 0.9721, 0.7207, 0.8805], ["O", 0.8845, 0.9215, 0.9793], ["O", 0.2269, 0.9541, 0.5208], ["O", 0.7568, 0.1724, 0.4775], ["O", 0.4062, 0.9005, 0.984], ["O", 0.9929, 0.0161, 0.8177], ["Al", 0.3656, 0.3131, 0.9376], ["O", 0.7386, 0.093, 0.9581], ["O", 0.3033, 0.041, 0.7747], ["O", 0.8612, 0.5099, 0.5608], ["Ta", 0.8672, 0.8411, 0.5277], ["Al", 0.6001, 0.5911, 0.6474], ["Al", 0.1662, 0.112, 0.925], ["O", 0.6529, 0.2317, 0.8841], ["O", 0.872, 0.3904, 0.4662], ["O", 0.317, 0.5684, 0.596], ["O", 0.4, 0.8772, 0.8886], ["O", 0.8049, 0.0097, 0.5405], ["O", 0.8627, 0.3689, 0.9714], ["O", 0.0475, 0.4886, 0.5007], ["O", 0.8665, 0.7836, 0.8324], ["Al", 0.0317, 0.0276, 0.603], ["Al", 0.3917, 0.9318, 0.519], ["Al", 0.913, 0.4208, 0.5209], ["O", 0.2533, 0.6936, 0.915], ["Al", 0.397, 0.162, 0.7634], ["O", 0.1823, 0.8496, 0.7845], ["O", 0.6774, 0.2771, 0.7977], ["O", 0.4549, 0.8171, 0.553], ["O", 0.5631, 0.4484, 0.8438], ["Al", 0.8821, 0.0359, 0.9382], ["O", 0.2202, 0.3755, 0.6605], ["O", 0.1779, 0.6978, 0.6739], ["O", 0.9787, 0.7076, 0.6112], ["O", 0.1435, 0.6432, 0.4496], ["O", 0.2134, 0.3678, 0.7509], ["O", 0.1799, 0.5945, 0.7664], ["O", 0.6268, 0.6604, 0.795], ["Ta", 0.5464, 0.2853, 0.8436], ["O", 0.0086, 0.1402, 0.9438], ["O", 0.4776, 0.7184, 0.9453], ["O", 0.6655, 0.5709, 0.9647], ["O", 0.2531, 0.109, 0.8743], ["O", 0.2568, 0.2058, 0.9531], ["O", 0.5029, 0.0868, 0.8361], ["O", 0.4754, 0.0552, 0.4922], ["Al", 0.5952, 0.8004, 0.5841], ["O", 0.3785, 0.4968, 0.69], ["Al", 0.2246, 0.5412, 0.8823], ["O", 0.6361, 0.9389, 0.6079], ["O", 0.5787, 0.6166, 0.7047], ["O", 0.0777, 0.9441, 0.6473], ["Al", 0.2644, 0.2539, 0.8404], ["O", 0.4686, 0.3406, 0.4697], ["O", 0.5626, 0.6796, 0.8735], ["O", 0.3849, 0.3908, 0.9888], ["O", 0.057, 0.1449, 0.4709], ["O", 0.5232, 0.4509, 0.6267], ["O", 0.2298, 0.9153, 0.7144], ["O", 0.8872, 0.0941, 0.6159], ["Al", 0.8928, 0.2571, 0.6003], ["Ta", 0.5766, 0.3045, 0.6028], ["Al", 0.2323, 0.1026, 0.5413], ["Al", 0.0914, 0.264, 0.7577], ["O", 0.2243, 0.4166, 0.8398], ["Al", 0.3417, 0.8845, 0.7605], ["O", 0.3928, 0.2688, 0.8038], ["O", 0.6786, 0.0753, 0.6829], ["O", 0.3593, 0.6066, 0.8537], ["O", 0.0314, 0.7496, 0.9427], ["O", 0.7169, 0.9441, 0.8107], ["Al", 0.1176, 0.6298, 0.503], ["O", 0.7705, 0.5, 0.7519], ["O", 0.1203, 0.134, 0.7252], ["O", 0.9821, 0.9565, 0.74], ["Al", 0.1032, 0.7744, 0.6338], ["O", 0.613, 0.5948, 0.4645], ["O", 0.5132, 0.183, 0.6401], ["O", 0.2154, 0.8082, 0.5952], ["O", 0.5239, 0.2588, 0.9558], ["O", 0.8592, 0.974, 0.8905], ["Ta", 0.6591, 0.6901, 0.9238], ["O", 0.7505, 0.5859, 0.6383], ["O", 0.3293, 0.2988, 0.6013], ["Al", 0.3993, 0.715, 0.8932], ["Al", 0.8496, 0.6257, 0.5988], ["Ta", 0.8865, 0.1176, 0.5056], ["O", 0.3684, 0.066, 0.5686], ["O", 0.9351, 0.2934, 0.7545], ["Ta", 0.7709, 0.3358, 0.7536], ["O", 0.3778, 0.8574, 0.4655], ["O", 0.0141, 0.7461, 0.5192], ["O", 0.1926, 0.963, 0.9455], ["Ta", 0.1105, 0.0097, 0.7762], ["O", 0.0173, 0.3006, 0.6263], ["O", 0.9324, 0.9599, 0.4803], ["O", 0.4187, 0.53, 0.7774], ["Al", 0.8643, 0.9516, 0.8381], ["Al", 0.6903, 0.6313, 0.7432], ["Al", 0.3053, 0.3629, 0.7061], ["O", 0.4006, 0.2863, 0.882], ["Al", 0.1685, 0.2652, 0.6243], ["Al", 0.4021, 0.0365, 0.8757], ["O", 0.4827, 0.8772, 0.7853]]}, "definitions": "The barrier for holes is the channel's valence edge less the insulator's, and that for electrons is the insulator's conduction edge less the channel's. By our own rule, the glass's valence edge passes over one filled level for every 20 anions, which in oxides usually puts it 0.2 to 0.7 eV under the highest, and with nitrogen can put it further. Its conduction edge passes over up to as many empty levels that are spread over fewer than ten atoms.", "run_times": ["r²SCAN and HSE06 on the channel's crystal in our DFT code (8 atoms): 49 s on 16 vCPUs (AMD EPYC).", "melt, quench and vibrations of the glass with PET-MAD, 6 runs (119 atoms): 1,177 to 2,408 s each on 4 vCPUs (AMD EPYC, Intel Xeon).", "r²SCAN relaxation of the glass in our DFT code, 6 runs (119 atoms): 113 to 443 s each on 16 vCPUs (AMD EPYC, Intel Xeon).", "levels of the glass in our DFT code, once with HSE06 and twice with dielectric-dependent PBE0, 6 runs (119 atoms): 193 to 352 s each on 16 vCPUs (AMD EPYC, Intel Xeon).", "melt and quench of the insulator on the channel with PET-MAD, 10 runs (235 atoms): 700 to 1,373 s each on 16 vCPUs (AMD EPYC, Intel Xeon).", "r²SCAN relaxation of the stack in our DFT code, 10 runs (235 atoms): 227 to 734 s each on 16 vCPUs (Intel Xeon)."]}